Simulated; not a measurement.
{"formula": "EuCuSb", "space_group": "P6_3/mmc", "property": "phonon spectrum", "method": {"name": "harmonic phonons by finite displacements in r²SCAN", "program": "The DFT code for the forces and phonopy 4.13 for the interpolation, with our own scripts for the force constants and sums", "known_error": "In our tests on crystals that r²SCAN makes magnetic metals, the highest optical frequency at Γ, without any longitudinal shift, was typically 4% from the measured one and at worst 19% (12 crystals), but it gave a stable ferromagnet (hcp Co) a large imaginary mode in two programs."}, "notes": ["The force constants are from frozen waves at 8 distinct wavevectors, on a superlattice that is at least 17 Å across.", "The electrons are smeared by 0.15 eV, which weakens any anomaly that comes from the Fermi surface.", "The sums over the modes are given whether or not the crystal survives to each temperature, and leave out anharmonicity, thermal expansion, the electrons' part and the spins' part.", "The k-points can move a metal's low modes far: in our tests a denser mesh raised one by half in one metal, and made a large imaginary one real in another.", "An instability that the Fermi surface causes between the calculated wavevectors could be missed, as could a weak one to a uniform strain.", "The Debye temperature is that of a Debye spectrum with the same mean frequency, and can lie far from the usual one, which rests on the sound waves.", "The dispersion's lines are in the reciprocal axes of the conventional cell, and run from Γ up to the wave that doubles the primitive cell. A point with * is interpolated, which is least sure for the lowest branches, and can make a real mode imaginary.", "The values leave out spin–orbit coupling.", "The remaining notes are on the crystal's structure and ground state.", "r²SCAN puts Eu's filled 4f levels too high, which narrows the gap of a compound of divalent Eu or closes it, and its volume can be 5% too small.", "r²SCAN can choose the wrong magnetic order in a metal."], "caution": "The crystal's structure or ground state is in some doubt; see the notes after the results.", "structure": {"cell": {"a": 4.464, "c": 8.569}, "sites": [["Eu", "2a", 0, 0, 0], ["Cu", "2c", "1/3", "2/3", 0.25], ["Sb", "2d", "1/3", "2/3", 0.75]], "relaxed_in": "r²SCAN", "starting_structure": "a calculated one from the Materials Project"}, "values": {"has_imaginary_modes": false, "highest_frequency_cm-1": 201, "optical_frequencies_at_gamma_cm-1": [68, 71, 71, 71, 76, 76, 97, 99, 99, 108, 112, 195, 195, 196, 196], "frequencies_at_zone_boundary_cm-1": {"A": [41, 41, 41, 41, 53, 53, 75, 75, 93, 93, 93, 93, 118, 118, 196, 196, 196, 196], "M": [51, 63, 76, 77, 78, 80, 80, 84, 88, 91, 91, 107, 143, 147, 173, 176, 196, 198], "L": [65, 65, 68, 68, 75, 75, 86, 86, 87, 87, 101, 101, 145, 145, 174, 174, 197, 197]}, "dispersion_cm-1": {"(ζ, 0, 0)": {"ζ = 0": [0, 0, 0, 68, 71, 71, 71, 76, 76, 97, 99, 99, 108, 112, 195, 195, 196, 196], "ζ = 1/8*": [24, 25, 42, 66, 71, 73, 76, 78, 79, 99, 100, 102, 107, 112, 194, 195, 195, 196], "ζ = 1/4": [45, 45, 59, 75, 76, 77, 78, 85, 85, 96, 101, 105, 111, 120, 190, 191, 195, 197], "ζ = 3/8*": [52, 58, 65, 77, 79, 80, 81, 88, 89, 92, 93, 106, 130, 137, 182, 182, 195, 198], "ζ = 1/2": [51, 63, 76, 77, 78, 80, 80, 84, 88, 91, 91, 107, 143, 147, 173, 176, 196, 198]}, "(ζ, ζ, 0)": {"ζ = 0": [0, 0, 0, 68, 71, 71, 71, 76, 76, 97, 99, 99, 108, 112, 195, 195, 196, 196], "ζ = 1/6*": [51, 55, 57, 74, 76, 80, 82, 86, 90, 99, 100, 104, 113, 122, 186, 188, 196, 198], "ζ = 1/4": [56, 66, 71, 74, 76, 84, 86, 88, 96, 96, 103, 105, 135, 138, 173, 174, 199, 200], "ζ = 1/3*": [62, 62, 74, 81, 81, 81, 85, 85, 98, 101, 101, 107, 150, 150, 160, 160, 200, 201], "ζ = 1/2": [51, 63, 76, 77, 78, 80, 80, 84, 88, 91, 91, 107, 143, 147, 173, 176, 196, 198]}, "(0, 0, ζ)": {"ζ = 0": [0, 0, 0, 68, 71, 71, 71, 76, 76, 97, 99, 99, 108, 112, 195, 195, 196, 196], "ζ = 1/8*": [11, 11, 15, 66, 66, 68, 70, 80, 80, 93, 99, 99, 109, 115, 195, 195, 196, 196], "ζ = 1/4*": [21, 21, 29, 58, 58, 67, 70, 85, 85, 87, 98, 98, 112, 118, 195, 195, 196, 196], "ζ = 3/8*": [31, 31, 42, 50, 50, 62, 72, 80, 89, 89, 95, 95, 116, 119, 195, 195, 196, 196], "ζ = 1/2": [41, 41, 41, 41, 53, 53, 75, 75, 93, 93, 93, 93, 118, 118, 196, 196, 196, 196]}}, "density_of_states": {"bin_width_cm-1": 20, "percent_of_modes": [0, 1, 9, 20, 28, 11, 4, 3, 5, 16, 1]}, "mean_frequency_cm-1": 109, "mean_frequency_by_element_cm-1": {"Eu": 82, "Cu": 128, "Sb": 119}, "debye_temperature_of_the_mean_frequency_K": 210, "widest_gap_cm-1": 9, "branch_groups": [{"branches": 14, "range_cm-1": [0, 151], "kinetic_energy_percent": {"Eu": 42, "Sb": 31, "Cu": 26}}, {"branches": 4, "range_cm-1": [160, 201], "kinetic_energy_percent": {"Cu": 59, "Sb": 40}}], "zero_point_energy_meV_per_atom": 20.3, "vibrational_free_energy_meV_per_atom": {"50 K": 19, "100 K": 12, "200 K": -16, "298 K": -55, "600 K": -222, "1000 K": -502}, "vibrational_entropy_J_per_K_mol_atoms": {"50 K": 7.2, "100 K": 18.7, "200 K": 34.0, "298 K": 43.6, "600 K": 60.8, "1000 K": 73.5}, "isochoric_heat_capacity_J_per_K_mol_atoms": {"50 K": 12.6, "100 K": 20.1, "200 K": 23.5, "298 K": 24.3, "600 K": 24.8, "1000 K": 24.9}, "isochoric_specific_heat_at_298_K_J_per_g_K": 0.216, "mean_on_site_force_constant_N_per_m": {"Eu": 64, "Cu": 71, "Sb": 119}, "rms_displacement_along_one_axis_at_298_K_Å": {"Eu": 0.098, "Cu": 0.114, "Sb": 0.09}, "rms_displacement_along_one_axis_at_0_K_Å": {"Eu": 0.038, "Cu": 0.05, "Sb": 0.038}, "rms_displacement_by_axis_at_298_K_Å": {"Eu": {"c": 0.096, "perpendicular to c": 0.099}, "Cu": {"c": 0.146, "perpendicular to c": 0.093}, "Sb": {"c": 0.109, "perpendicular to c": 0.08}}}, "ground_state": {"method": "r²SCAN", "program": "dft", "energy_above_hull_meV_per_atom": 0, "magnetic_order": "ferromagnetic"}, "notes_on_the_results": {"notes": ["The zone's boundary is listed only where a wave doubles the cell. The softest mode there has 44% of its kinetic energy on Eu, 36% on Sb and 20% on Cu, and moves the atoms mostly perpendicular to c.", "The forces are those of its calculated ferromagnetic order at 0 K.", "The remaining notes are on the crystal's structure and ground state.", "Spin–orbit coupling takes the ground state's density of states at the Fermi level from 0.26 to 0.55 per eV per atom. So large a change may come from a sharp peak, and is then unreliable."]}, "run_times": {"this_property": ["r²SCAN single point (6 atoms, 864 k-points, spin-polarised): 57 s on 4 vCPUs (Intel Xeon).", "r²SCAN single point, 27 runs (spin-polarised): from 65 s (6 atoms, 864 k-points) to 13 min (24 atoms, 216 k-points) on 16 vCPUs (Intel Xeon), summing to 2.7 h.", "phonopy, phonon spectrum and thermal properties from given force constants (6 atoms): 2 s on 4 vCPUs (AMD EPYC).", "phonopy, phonon density of states from given force constants (6 atoms): 2 s on 4 vCPUs (AMD EPYC).", "phonopy, phonon dispersion from given force constants (6 atoms): 2 s on 4 vCPUs (AMD EPYC).", "Together these used 44 vCPU-hours."]}}